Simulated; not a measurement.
{"film": "amorphous Si₃N₄", "guest": "Ta", "charge": "+1", "method": "Plane-wave PAW DFT in our DFT code, at Γ, in fixed periodic cells with one added atom of the guest. Many starts were proposed by a learned potential, and r²SCAN found every structure here, with a cutoff of 330 eV, coarse grids and a held total spin. Energies are single points at those structures, with a free spin and the program's search for lower electronic states, in r²SCAN, r²SCAN+rVV10 and PBEsol at 570 eV, and in HSE06 and DD-PBE0 at 510 eV. (The cutoffs are smooth, and the program's warnings quote their upper ends, 10% higher.) Another method may prefer another site, spin or path than r²SCAN's. DD-PBE0 is PBE0 with 1/ε∞ of exact exchange, here 0.24. A full shell with a wide gap was tested for a magnetic state only in r²SCAN. There is no spin–orbit coupling, and no thermal or zero-point term. A cell's highest filled and lowest empty Kohn–Sham levels are given where they lie at the guest, shifted for its images, which can put them outside the gap.", "cells": "The film is modelled by 6 periodic cells, with no surface, which were chosen from 32 for a low energy, a wide gap and few dangling bonds. First learned NEP potentials quenched them from the melt at a median rate of about 20 K/ps and a chosen density, with springs against gas molecules, and the learned PET-MAD-S 1.6 annealed those. r²SCAN, in an earlier build of our DFT code, then aged each by keeping whichever of over 100 local disturbances lowered it, and r²SCAN+rVV10 relaxed it to zero stress. This record uses 4 of them.", "check_against_measurements": "This film and charge haven't been checked. In the method's main check, which it missed, singly charged ions' barriers in SiO₂ and As₂Se₃ were about a quarter too low. Six looser comparisons were from 56% too low to 31% too high, and four disputed or doubtful measurements were missed by factors of 2 to 9.", "known_errors": "Cells' barriers scatter by a median 21% of their mean. A missed chain leaves a barrier too high, and a missed site too low. Searched twice as hard from another seed, 11 barriers under 2.8 eV moved by a mean of 7% (37% at worst). Higher ones are usually too high: 11 moved by a mean of 12% (39% at worst), mostly downwards. The RPA, at r²SCAN's structures, differed from 113 full shells' barriers by a mean of 4%, and VASP's r²SCAN from 14 barriers by 1%. In cells four times as large, 9 barriers at charge +1 moved by a mean of 1.4%, and 3 other saddles weren't found again. Real films have rarer and deeper traps, and other defects, than a few small cells do.", "film_alone": {"atoms_in_a_cell": {"N": 64, "Si": 48}, "density_g_per_cm3": 3.08, "r²SCAN_permittivity_at_Γ_as_a_median_of_three_cells": {"static": 8.44, "optical": 4.11}, "gap_at_Γ_eV": {"r²SCAN": 3.44, "r²SCAN+rVV10": 3.4, "PBEsol": 2.91, "HSE06": 4.31, "DD-PBE0": 4.98}, "flaws_summed_over_these_cells": {"N with 4 bonds": 14, "N with 2 bonds": 8, "Si with 5 bonds": 6}}, "definitions": "A cell's barrier is the highest top on the lowest chain of hops found that takes the guest from its lowest site to a site at least 10 Å away, and counts from the lowest site. The search, in r²SCAN, pulled the guest from the low sites in many directions, ran elastic bands between some of them, converged the saddles that mattered, and relaxed to both sides of each. The other methods were run only at the first site and r²SCAN's one or two highest tops, so they can miss their own highest. It's that atom's own barrier, with no field and no other defect. The charge is the whole cell's, and the barrier has no correction for its images. The film's strain energy is that of its atoms as they stand, with the guest taken away, over the untouched film. Its lasting change compares the last site with the first, each emptied and relaxed. Two of the film's atoms count as bonded up to 0.33 Å over their covalent radii's sum, unless both are Si, Ge, B or P and they share two or more N, O or C neighbours. A bond is listed as broken or made only if their distance also changes by over 0.5 Å, and a metal's contacts with metals, Si or Ge aren't listed.", "this_charge's_mean_energy_over_the_stablest_at_mid-gap_eV": {"r²SCAN": 0.0, "HSE06": 0.0}, "methods_spread_percent_of_r²SCAN's": 5, "methods_agree_on_the_cells'_order": false, "rates": {"about": "log₁₀ of the rate a second of such a move, from each method's mean barrier, with an assumed prefactor of 10¹³ a second, no field, and the film and the charge unchanged. An error of 0.2 eV is 1.5 powers of ten at 400 °C.", "100 °C": {"r²SCAN": -55.1, "r²SCAN+rVV10": -54.9, "PBEsol": -53.2, "HSE06": -56.3, "DD-PBE0": -56.3, "r²SCAN's_slowest_and_fastest_cells": [-63.6, -47.4]}, "400 °C": {"r²SCAN": -24.7, "r²SCAN+rVV10": -24.7, "PBEsol": -23.7, "HSE06": -25.4, "DD-PBE0": -25.4, "r²SCAN's_slowest_and_fastest_cells": [-29.5, -20.5]}}, "by_cell": {"cell 2": {"search": "10 paths that a learned potential proposed, 335 pulls (122 of them drawing together atoms of the film that had lost a bond) and 13 bands met 147 sites and 49 converged saddles, in 13,356 force calls, of which the last 7,256 gained little or nothing.", "r²SCAN": {"lowest_site": {"film's_bonds_changed": {"broken": {"Si–N": 5}, "made": {"Si–N": 3}}, "guest's_Bader_charge_e": 1.87, "cell's_moment_μB": 0, "highest_filled_level": {"over_the_film's_valence_edge_eV": 0.32, "share_on_the_guest": 0.32}, "lowest_empty_level": {"over_the_film's_valence_edge_eV": 2.7, "share_on_the_guest": 0.45}, "film's_strain_energy_eV": 6.62}, "highest_top": {"distance_from_the_lowest_site_Å": 3.4, "film's_bonds_changed_since_then": {"broken": {"Si–N": 4}, "made": {"Si–N": 5}}, "guest's_Bader_charge_e": 1.19, "cell's_moment_μB": 0.0, "guest's_Hirshfeld_moment_μB": 0.07, "highest_filled_level": {"over_the_film's_valence_edge_eV": 1.0, "share_on_the_guest": 0.39}, "lowest_empty_level": {"over_the_film's_valence_edge_eV": 2.22, "share_on_the_guest": 0.46}, "film's_strain_energy_eV": 4.27, "atoms_within_3.6_Å_of_the_guest_xyz": "N -0.45 1.06 -1.71; N -0.12 2.17 0.68; N -0.82 -0.42 2.13; Si 1.43 -0.99 -1.59; N 1.08 -2.17 -0.34; Si -0.78 1.36 2.15; N 2.47 0.23 -1.02; N -1.32 -1.91 -1.50; Si -0.62 2.56 -1.01; Si 2.79 0.16 0.84; Si -0.59 -2.94 0.10; Si -2.71 -1.25 -0.59; N -2.13 -2.20 0.81; Si 0.64 -0.48 3.08; N 2.10 -1.01 2.17; N -3.20 0.48 -0.23; N 0.59 1.21 3.18; Si -2.28 -1.35 2.36; Si -0.40 0.95 -3.41; N 0.97 -1.48 -3.11"}, "hops": [{"top_eV": 5.37, "next_site_eV": 1.82, "guest_moves_Å": 5.4, "film's_largest_move_Å": 2.3, "lesser_sites_passed": 5}, {"top_eV": 5.28, "neighbours_at_the_top_Å": "N 2.14, N 2.16, N 2.28, Si 2.36, N 2.38, Si 2.49, N 2.62", "next_site_eV": 1.79, "neighbours_there_Å": "N 1.82, N 2.09, N 2.19, Si 2.55, Si 2.69", "guest_moves_Å": 1.3, "film's_largest_move_Å": 1.8}, {"top_eV": 4.32, "neighbours_at_the_top_Å": "N 1.83, N 2.08, N 2.10, Si 2.71, Si 2.78", "next_site_eV": 0.66, "neighbours_there_Å": "N 1.85, N 2.09, N 2.10, N 2.33, Si 2.65", "guest_moves_Å": 0.3, "film's_largest_move_Å": 1.4, "lesser_sites_passed": 2}, {"top_eV": 4.81, "neighbours_at_the_top_Å": "N 1.81, N 1.99, N 2.16, Si 2.47, N 2.68, N 2.77, Si 2.81", "next_site_eV": 1.54, "guest_moves_Å": 3.0, "film's_largest_move_Å": 2.8, "lesser_sites_passed": 4}, {"top_eV": 3.91, "neighbours_at_the_top_Å": "N 1.93, N 2.25, N 2.28, N 2.32, Si 2.40, Si 2.54, N 2.67", "next_site_eV": 1.81, "guest_moves_Å": 3.4, "film's_largest_move_Å": 0.7, "lesser_sites_passed": 3}, {"top_eV": 4.93, "neighbours_at_the_top_Å": "N 1.97, N 2.07, N 2.27, N 2.27, Si 2.38, N 2.69", "next_site_eV": 2.15, "neighbours_there_Å": "N 2.16, N 2.25, N 2.29, Si 2.29, N 2.35, N 2.36, N 2.39, Si 2.59", "guest_moves_Å": 3.6, "film's_largest_move_Å": 1.1, "lesser_sites_passed": 8}], "film's_bonds_changed_at_the_end": {"broken": {"Si–N": 4}, "made": {"Si–N": 5}}, "lasting_change_in_the_film_eV": -0.74}}, "cell 3": {"search": "25 paths that a learned potential proposed, 1287 pulls (400 of them drawing together atoms of the film that had lost a bond) and 44 bands met 390 sites and 130 converged saddles, in 40,661 force calls, of which the last 7,363 gained little or nothing. It had gone on from a lower site that was found after it first ended.", "r²SCAN": {"lowest_site": {"film's_bonds_changed": {"broken": {"Si–N": 3}, "made": {"Si–N": 2}}, "guest's_Bader_charge_e": 1.99, "cell's_moment_μB": 0, "highest_filled_level": {"over_the_film's_valence_edge_eV": 0.04, "share_on_the_guest": 0.31}, "lowest_empty_level": {"over_the_film's_valence_edge_eV": 1.88, "share_on_the_guest": 0.44}, "film's_strain_energy_eV": 7.64}, "highest_top": {"distance_from_the_lowest_site_Å": 2.4, "film's_bonds_changed_since_then": {"broken": {"Si–N": 3}, "made": {"Si–N": 1, "Si–Si": 1}}, "cell's_moment_μB": 0, "lowest_empty_level": {"over_the_film's_valence_edge_eV": 1.5, "share_on_the_guest": 0.49}, "film's_strain_energy_eV": 13.1}, "hops": [{"top_eV": 4.53, "neighbours_at_the_top_Å": "N 2.09, N 2.09, N 2.14, Si 2.30, N 2.48, N 2.52, Si 2.65, Si 2.79", "next_site_eV": 2.13, "neighbours_there_Å": "N 2.02, N 2.11, Si 2.43, N 2.43, N 2.45, N 2.46, Si 2.67", "guest_moves_Å": 2.0, "film's_largest_move_Å": 1.3}, {"top_eV": 4.65, "next_site_eV": 2.38, "neighbours_there_Å": "N 2.02, N 2.06, N 2.08, N 2.39, Si 2.53, Si 2.69, N 2.80", "guest_moves_Å": 1.7, "film's_largest_move_Å": 2.9, "lesser_sites_passed": 2}, {"top_eV": 4.32, "neighbours_at_the_top_Å": "N 1.99, N 2.02, N 2.11, N 2.30, N 2.31, N 2.73", "next_site_eV": 0.79, "neighbours_there_Å": "N 2.08, N 2.13, N 2.23, Si 2.58, N 2.59, N 2.77", "guest_moves_Å": 3.6, "film's_largest_move_Å": 3.2, "lesser_sites_passed": 8}, {"top_eV": 3.66, "top_is": "the highest point of a pull or a band, as no saddle converged", "neighbours_at_the_top_Å": "N 2.10, N 2.12, Si 2.38, N 2.38, N 2.50, N 2.60", "next_site_eV": 2.88, "neighbours_there_Å": "N 1.94, N 2.09, N 2.21, Si 2.43, N 2.69", "guest_moves_Å": 1.6, "film's_largest_move_Å": 1.4}, {"top_eV": 4.23, "neighbours_at_the_top_Å": "N 2.02, N 2.14, N 2.21, Si 2.27, N 2.37, Si 2.43, N 2.52", "next_site_eV": 3.35, "neighbours_there_Å": "N 1.86, N 2.15, N 2.25, N 2.28, N 2.28, Si 2.90", "guest_moves_Å": 3.6, "film's_largest_move_Å": 1.3, "lesser_sites_passed": 5}, {"top_eV": 4.26, "next_site_eV": 3.07, "guest_moves_Å": 3.1, "film's_largest_move_Å": 1.2, "lesser_sites_passed": 3}], "film's_bonds_changed_at_the_end": {"broken": {"Si–N": 6}, "made": {"Si–N": 3, "Si–Si": 1}}, "lasting_change_in_the_film_eV": -3.59}}, "cell 4": {"search": "8 paths that a learned potential proposed, 419 pulls (146 of them drawing together atoms of the film that had lost a bond) and 20 bands met 210 sites and 51 converged saddles, in 18,985 force calls, of which the last 7,535 gained little or nothing.", "r²SCAN": {"lowest_site": {"film's_bonds_changed": {"broken": {"Si–N": 5}, "made": {"Si–N": 3}}, "guest's_Bader_charge_e": 2.06, "cell's_moment_μB": 0, "highest_filled_level": {"over_the_film's_valence_edge_eV": 0.15, "share_on_the_guest": 0.28}, "lowest_empty_level": {"over_the_film's_valence_edge_eV": 2.29, "share_on_the_guest": 0.52}, "film's_strain_energy_eV": 7.71}, "highest_top": {"distance_from_the_lowest_site_Å": 6.9, "film's_bonds_changed_since_then": {"broken": {"Si–N": 6}, "made": {"Si–N": 6, "Si–Si": 1}}, "neighbours_Å": "N 2.10, N 2.18, Si 2.31, N 2.36, N 2.41, N 2.58, Si 2.58", "guest's_Bader_charge_e": 1.68, "cell's_moment_μB": 0, "highest_filled_level": {"over_the_film's_valence_edge_eV": 0.28, "share_on_the_guest": 0.41}, "lowest_empty_level": {"over_the_film's_valence_edge_eV": 2.28, "share_on_the_guest": 0.51}, "film's_strain_energy_eV": 10.03}, "hops": [{"top_eV": 5.34, "neighbours_at_the_top_Å": "N 1.90, N 2.08, N 2.09, Si 2.42, N 2.51, N 3.00", "next_site_eV": 4.47, "guest_moves_Å": 3.9, "film's_largest_move_Å": 0.8, "lesser_sites_passed": 3}, {"top_eV": 5.09, "neighbours_at_the_top_Å": "N 2.12, N 2.27, N 2.37, Si 2.42, Si 2.53, N 2.60, N 2.73", "next_site_eV": 1.83, "neighbours_there_Å": "N 1.96, N 2.08, N 2.14, N 2.25, Si 2.59, Si 2.66", "guest_moves_Å": 3.8, "film's_largest_move_Å": 1.0, "lesser_sites_passed": 2}, {"top_eV": 2.6, "neighbours_at_the_top_Å": "N 2.07, N 2.09, N 2.12, N 2.35, Si 2.48, N 2.59", "next_site_eV": 0.39, "neighbours_there_Å": "N 2.06, N 2.10, N 2.20, N 2.29, Si 2.55, Si 2.66", "guest_moves_Å": 0.4, "film's_largest_move_Å": 1.3, "lesser_sites_passed": 2}, {"top_eV": 3.48, "next_site_eV": 2.13, "neighbours_there_Å": "N 2.10, N 2.37, N 2.38, Si 2.40, N 2.42, N 2.42, Si 2.49", "guest_moves_Å": 3.0, "film's_largest_move_Å": 1.2, "lesser_sites_passed": 1}, {"top_eV": 5.67, "neighbours_at_the_top_Å": "N 2.10, N 2.18, Si 2.31, N 2.36, N 2.41, N 2.58, Si 2.58", "next_site_eV": 3.19, "neighbours_there_Å": "N 1.99, N 2.05, N 2.13, Si 2.36, N 2.39, N 2.61, Si 2.75", "guest_moves_Å": 1.7, "film's_largest_move_Å": 2.1, "lesser_sites_passed": 1}, {"top_eV": 5.29, "neighbours_at_the_top_Å": "N 1.93, N 2.09, N 2.30, N 2.72, N 2.81, N 2.99", "next_site_eV": 4.78, "neighbours_there_Å": "N 1.95, N 2.05, N 2.05, N 2.32", "guest_moves_Å": 3.2, "film's_largest_move_Å": 0.6, "lesser_sites_passed": 1}], "film's_bonds_changed_at_the_end": {"broken": {"Si–N": 5}, "made": {"Si–N": 6, "Si–Si": 1}}, "lasting_change_in_the_film_eV": 3.32}}}, "doubts": ["Some of these results are doubtful; see the notes after them."], "notes_on_the_results": {"doubts": ["At the highest top in cell 1, the state in HSE06 and DD-PBE0 has a moment of about 2 μB, but the structure was found with 0.", "At the highest top in cell 1, the state in r²SCAN and r²SCAN+rVV10 has opposite spins on different atoms, but the structure was found without spin.", "At the lowest site in cell 1, the guest binds to or undoes a flaw of the cell's own (N with 2 bonds, N with 4 bonds, Si with 5 bonds), which may hold some of the charge, and may be rarer in a real film.", "In cell 1 the guest leaves the film damaged, so a lower way probably exists, which may be a collective one.", "At the lowest site in cell 2, the guest binds to or undoes a flaw of the cell's own (N with 2 bonds, N with 4 bonds), which may hold some of the charge, and may be rarer in a real film.", "At the lowest site in cell 3, the guest binds to or undoes a flaw of the cell's own (N with 2 bonds), which may hold some of the charge, and may be rarer in a real film.", "At the lowest site in cell 4, the guest binds to or undoes a flaw of the cell's own (N with 2 bonds, Si with 5 bonds), which may hold some of the charge, and may be rarer in a real film.", "In cell 4 the guest leaves the film damaged, so a lower way probably exists, which may be a collective one."]}, "run_times": ["further relaxations at one charge, in r²SCAN at the searches' cutoff, in our DFT code, 4 runs (113 atoms): 65 to 80 s each on one H100.", "a stretch of the search for hops, in r²SCAN at the searches' cutoff, in our DFT code, 10 runs (113 atoms): 344 to 2,832 s each on one H100.", "searches for saddles and their ends with a learned potential, and not DFT, 10 runs (113 atoms): 435 to 893 s each on one shared H100.", "saddles from proposed paths, in r²SCAN at the searches' cutoff, in our DFT code, 5 runs (113 atoms): 257 to 358 s each on one H100.", "bands that could complete a lower chain, in r²SCAN at the searches' cutoff, in our DFT code, 2 runs (113 atoms): 46 to 60 s each on one H100.", "single points in r²SCAN, with the search for lower states, in our DFT code, 17 runs (112 to 113 atoms): 30 to 1,526 s each on 8 vCPUs (AMD EPYC, AMD EPYC 9755, Intel Xeon 6975P-C).", "single points in r²SCAN, then r²SCAN+rVV10, then PBEsol, with the search for lower states, in our DFT code, 10 runs (113 atoms): 197 to 983 s each on 8 vCPUs (AMD EPYC 9755, Intel Xeon 6975P-C, Intel Xeon Platinum 8488C).", "single points in HSE06, then DD-PBE0, with the search for lower states, in our DFT code, 10 runs (113 atoms): 28 to 70 s each on one H100.", "relaxations of the film with the guest taken out, in r²SCAN at the searches' cutoff, in our DFT code, 5 runs (112 atoms): 142 to 348 s each on 4 vCPUs (AMD EPYC, AMD EPYC 9755, Intel Xeon)."]}